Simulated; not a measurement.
{"formula": "Ba2Sr(PO4)2", "space_group": "R-3m", "property": "band gap under pressure", "method": {"name": "r²SCAN, from cells of slightly less and more volume with the shape and atoms relaxed, at 0 K", "program": "dft", "known_error": "In our tests of r²SCAN on nine mostly stiff crystals without moments, the gap's dE/d ln V was on average 1.0 eV from the measured one and its dE/dP 7 meV per GPa, though a soft crystal's error per GPa can be many times that."}, "notes": ["The remaining notes are on the crystal's structure and ground state.", "The gap in r²SCAN is typically 20 to 30% too narrow, by our tests."], "structure": {"cell": {"a": 5.547, "c": 20.773}, "sites": [["Ba", "6c", 0, 0, 0.2072], ["Sr", "3a", 0, 0, 0], ["P", "6c", 0, 0, 0.4035], ["O", "6c", 0, 0, 0.33], ["O", "18h", 0.1521, 0.8479, 0.5712]], "relaxed_in": "r²SCAN", "starting_structure": "a calculated one from the Materials Project"}, "values": {"gap_slope_with_pressure_meV_per_GPa": 48.0, "gap_slope_with_log_volume_eV": -4.0, "least_direct_gap_slope_with_log_volume_eV": -4.14, "hydrostatic_bulk_modulus_GPa": 83.3}, "ground_state": {"method": "r²SCAN", "program": "dft", "energy_above_hull_meV_per_atom": 9, "band_gap_eV": 6.12, "magnetic_order": "none"}, "notes_on_the_results": {"notes": ["With 2% less and more volume (steps of 0.02 in ln V), and the shape and atoms relaxed, the pressure changes by +1.77 and −1.56 GPa, which is a bulk modulus of 83.3 GPa. Each 1% of volume changes a by 0.34% and c by 0.32%.", "The r²SCAN gap changes by +82 meV when squeezed and by −78 meV when stretched, so dE/d ln V is −4.00 eV and dE/dP is 48.0 meV per GPa.", "The least direct gap changes by +84 meV when squeezed and by −81 meV when stretched, so its dE/d ln V is −4.14 eV and its dE/dP is 49.8 meV per GPa."]}, "run_times": {"this_property": ["r²SCAN relaxation in a fixed cell, 5 runs (13 atoms, 245 k-points): from 8 s (1 step) to 17 s (5 steps) on 16 vCPUs, summing to 56 s.", "r²SCAN single point with band energies, 3 runs (13 atoms, 4×4×4 k-mesh, bands at 30 k-points): 12 s each on 4 vCPUs (AMD EPYC), summing to 36 s.", "Together these used 17 vCPU-minutes."]}}